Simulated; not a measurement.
{"formula": "CsLiNd2Se4", "space_group": "Cmcm", "property": "relaxed structure and formation energy", "method": {"name": "r²SCAN+rVV10", "program": "our DFT code"}, "notes": ["A learned potential took the relaxation's first steps, and DFT finished it. No distortion of lower symmetry was looked for, except any that an order of spins or orbitals brings, so the crystal may be unstable against one.", "The hull is built from a list of measured and predicted phases of these elements, in the same method. Most of those were relaxed by a learned potential and then loosely by DFT, which in a few left the potential's cell as it was.", "A label such as Se1 counts that element's sites, in the structure's order.", "Our list of phases has no other structure of this formula, so none was compared.", "Nd is calculated as trivalent, with its 4f electrons held in the core, so their moment and levels are left out. Its PAW file is pslibrary's, regenerated with an added f projector that was set by agreement with VASP.", "Holding 4f in the core leaves false steps in formation energy from one lanthanide to the next. The energy above the hull mostly cancels these steps. A frozen 4f shell overstates the lanthanides' contraction. In our r²SCAN tests against measured cells, insulators' volumes were typically 2% too large with Pr or Nd and 1 to 2% too small with Dy to Tm, against 0.5% too large with Y, La or Lu.", "The gap in r²SCAN+rVV10 is typically 20 to 30% too narrow, by our tests."], "structure": {"cell": {"a": 4.325, "b": 14.628, "c": 14.936}, "sites": [["Cs", "4c", 0, 0.1058, 0.25], ["Li", "4c", 0, 0.8294, 0.25], ["Nd", "8f", 0, 0.3659, 0.0598], ["Se", "4a", 0, 0, 0], ["Se", "4c", 0, 0.4162, 0.25], ["Se", "8f", 0, 0.2606, 0.6072]], "relaxed_in": "r²SCAN+rVV10", "before_relaxation": {"source": "a calculated one from the Alexandria database", "space_group": "Cmcm", "cell": {"a": 4.367, "b": 14.814, "c": 15.077}, "sites": [["Cs", "4c", 0, 0.1055, 0.25], ["Li", "4c", 0, 0.8295, 0.25], ["Nd", "8f", 0, 0.366, 0.06], ["Se", "4a", 0, 0, 0], ["Se", "4c", 0, 0.4155, 0.25], ["Se", "8f", 0, 0.2593, 0.606]]}}, "values": {"formation_energy_eV_per_atom": -1.985, "energy_above_hull_meV_per_atom": 0, "band_gap_eV": 1.8, "gap_is_direct": false, "least_direct_gap_eV": 1.85, "density_g_per_cm3": 5.23, "volume_Å3_per_atom": 29.53, "magnetic_order_without_4f_moments": "none", "dimensions_of_bonding": 3, "is_polar": false, "nearest_neighbours_Å": {"Li–Se": 2.51, "Nd–Se": 2.93, "Cs–Se": 3.52}, "neighbours": {"Cs": "8 Se (2 at 3.52, 4 at 3.61 and 2 at 4.04 Å) and 3 Li (2 at 3.92 and 1 at 4.04 Å) [1 more Se at 4.54 Å]", "Li": "4 Se at 2.51 Å [LiSe₄ tetrahedron, angles 105 to 119°]", "Nd": "6 Se (4 at 2.93 and 2 at 3.05 Å) [NdSe₆ octahedron, angles 83 to 97°]", "Se1": "4 Nd at 3.05 Å and 2 Cs at 4.04 Å", "Se2": "2 Li at 2.51 Å (119° apart), 2 Nd at 2.93 Å and 2 Cs at 3.52 Å", "Se3": "1 Li at 2.51 Å, 3 Nd at 2.93 Å and 2 Cs at 3.61 Å"}, "shortest_distances_of_other_pairs_Å": {"Li–Nd": 3.61}, "lowest_mixture_of_other_formulas": [{"formula": "CsNdSe2", "space_group": "P6_3/mmc", "share_of_atoms": 0.5, "formation_energy_eV_per_atom": -2.032, "structure_is_by_analogy": true}, {"formula": "Nd2Se3", "space_group": "Pnma", "share_of_atoms": 0.312, "formation_energy_eV_per_atom": -2.229, "structure_is_by_analogy": true}, {"formula": "Li2Se", "space_group": "Fm-3m", "share_of_atoms": 0.188, "formation_energy_eV_per_atom": -1.42, "structure_is_from": "the Materials Project"}], "energy_above_that_mixture_meV_per_atom": -6}, "notes_on_the_results": {"notes": ["Through its 4 Se, Li shares edges with 4 Nd, and corners with 2 Li (Li–Se–Li 119°) and 2 Nd. Through its 6 Se, Nd shares edges with 2 Li and 5 Nd, and corners with 1 Li and 3 Nd (Nd–Se–Nd 151 to 180°). That count leaves out Cs.", "The formation energy is relative to bcc Cs, bcc Li, double hcp Nd and trigonal Se.", "The relaxed crystal is itself among the listed phases, one from Alexandria.", "No moments survive from a start with parallel spins.", "The band gap is indirect, from a point near k = (0, 1, 0.39) to the zone-boundary point k = (0, 1, 0). At their nearest, the two edges' k-points lie 0.16 Å⁻¹ apart. The least direct gap lies at a point near k = (0, 1, 0.33). Here k is in the reciprocal axes of the conventional cell."], "on_the_method": {"known_error": "On compounds with a large volume per atom in our tests, it missed measured formation enthalpies by 0.06 eV per atom and volumes by 1.7% on average. Its competing phases and elements may have used any of our builds. Put on one zero, their energies agreed within 0.13 meV per atom in nine of ten, but about one magnetic run in fifty ended in another state."}}, "run_times": {"relaxation_and_ground_state": ["The learned potential PET-OMat, first guess at the structure, which DFT may not use (16 atoms): 7 s on 4 vCPUs (Intel Xeon).", "Our DFT code, r²SCAN+rVV10 single point (16 atoms, 24 k-points, spin-polarised): 29 s on 4 vCPUs (Intel Xeon).", "Our DFT code, r²SCAN+rVV10 single point (16 atoms, 80 k-points): 5 s on 16 vCPUs (AMD EPYC).", "Our DFT code, r²SCAN+rVV10 relaxation (16 atoms, 24 k-points, 5 steps): 15 s on 16 vCPUs (Intel Xeon).", "Our DFT code, r²SCAN+rVV10 single point with band energies, 2 runs (16 atoms, 24 k-points): 17 s (bands at 60 k-points) and 20 s (bands at 25 k-points) on 16 vCPUs (Intel Xeon).", "Our DFT code, r²SCAN+rVV10 single point with band energies (16 atoms, 24 k-points, bands at 9 k-points): 25 s on 4 vCPUs (Intel Xeon).", "Together these used 19 vCPU-minutes."]}}